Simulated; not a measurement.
{"formula": "SrAl2O4", "space_group": "P2_1", "property": "point defect", "of": {"defect": "interstitial Al"}, "method": {"name": "HSE06 supercell at one k-point, with the atoms held where r²SCAN left them after a search in PBEsol, and corrected for its size", "program": "VASP 6.6.1, with our DFT code for the band gap and the permittivities, and pydefect 0.10.1 for the correction", "known_error": "This sort of defect wasn't checked systematically, but donors' levels deeper than 0.1 eV were 0.3 eV from measured ones on average, and anion vacancies' 0.5 eV."}, "notes": ["Charges from +3 to +1 were calculated, in a supercell of 56 atoms whose images lie 9.6 Å apart. There, at one mean-value k-point, away from Γ, VASP relaxed eight defect structures with PBEsol, and then, with r²SCAN, the best at each charge that the defect held. A relaxation stops, often at its first step in the second functional, once it is predicted to gain under 4 meV more in the first or 8 meV in the second, and that gain is counted. One that runs out of steps may have up to 50 meV left. The size correction (after Kumagai and Oba) uses a static permittivity of 7.1 to 10.6 by axis.", "Only its likeliest places were calculated, so a lower one may have been missed. Only the nearest neighbours are listed, so longer bonds may be left out.", "The remaining notes are on the crystal's structure and ground state.", "The gap in r²SCAN is typically 20 to 30% too narrow, by our tests."], "caution": "Some of these results are doubtful; see the notes after them.", "values": {"host_band_gap_eV": 5.95, "stable_charges": null, "transition_levels": [{"charges": "+3/+1", "above_valence_band_eV": 3.92, "below_conduction_band_eV": 2.03}, {"charges": "+1/0", "above_valence_band_eV": null, "below_conduction_band_eV": null}]}, "structure": {"cell": {"a": 5.164, "b": 8.808, "c": 8.445, "beta": 93.5}, "sites": [["Sr", "2a", 0.199, 0, 0.0303], ["Sr", "2a", 0.2516, 0.9929, 0.4898], ["Al", "2a", 0.2, 0.323, 0.32], ["Al", "2a", 0.2222, 0.3247, 0.7082], ["Al", "2a", 0.2713, 0.6547, 0.2], ["Al", "2a", 0.2883, 0.662, 0.8099], ["O", "2a", 0.0623, 0.1985, 0.8287], ["O", "2a", 0.0979, 0.8276, 0.7941], ["O", "2a", 0.1016, 0.5093, 0.7322], ["O", "2a", 0.1181, 0.275, 0.5131], ["O", "2a", 0.3439, 0.5027, 0.3282], ["O", "2a", 0.3541, 0.6064, 0.0082], ["O", "2a", 0.4083, 0.1769, 0.2687], ["O", "2a", 0.4369, 0.8218, 0.2639]], "relaxed_in": "r²SCAN", "starting_structure": "a measured one from the Crystallography Open Database"}, "ground_state": {"method": "r²SCAN", "program": "our DFT code", "energy_above_hull_meV_per_atom": 0, "magnetic_order": "none"}, "notes_on_the_results": {"notes": ["VASP then ran HSE06 on three of the defect's structures and on the perfect cell, with the atoms held. Those are the states that were stable in r²SCAN or might become so, and the hybrid hasn't tested any other charge. The valence-band top is the perfect cell's highest level, moved by r²SCAN's step from its k-point to the true top, and the gap of 6.0 eV is HSE06's by our DFT code.", "The study in r²SCAN has these doubts. No charge more negative than +1 was calculated. The defect may rearrange again to take more carriers, so which of those are stable isn't known. The hybrid ran only on its structures, so a level beside a charge of 0 isn't settled here either.", "As the Fermi level rises through the gap, the defect's charge seems to go from +3 to +1, then 0. (+3/+1) lies 3.92 eV above the valence-band top and 2.03 eV below the conduction-band bottom. It takes more than one electron at once (negative U), and there the charge +2 lies 0.10 eV higher. (+1/0) is shallow: no supercell had that charge, and a hydrogen-like model with a calculated band mass of 0.44 free-electron masses binds it by roughly 0.078 eV. No negative state was found to be stable in the gap.", "Counting from the valence-band top, the study from r²SCAN's energies, in the same gap, has (+3/+1) at 3.96 eV; (+1/0) shallow, about 0.078 eV from the conduction-band bottom by a hydrogen-like model. Not all of that study's levels are settled.", "At a charge of +3, it has 5 O at 1.84 to 2.02 Å, and 2 O atoms have moved 0.7 to 0.8 Å towards it. At a charge of +1, it has 3 O at 1.90 to 1.92 Å.", "No run was made at a charge of 0, so a deeper state there isn't ruled out. No run was made at a negative charge, since the search stops where PBEsol shows no level of the defect's own for more electrons, so such a state isn't ruled out. No search was made for a distortion that traps its electron on the host's atoms, and one so light is taken to stay free.", "HSE06 often makes so wide a gap too narrow, by a few tenths of an eV or, in the widest, by over 2 eV, so levels may lie further from one edge or both than is given, and one just inside the true gap may be missed."]}, "run_times": {"this_property": ["Our DFT code, r²SCAN single point (28 atoms, 24 k-points): 19 s on 4 vCPUs (AMD EPYC).", "Our DFT code, HSE06 single point with band energies (28 atoms, 16 k-points, bands at 1 k-point): 72 s on 16 vCPUs (AMD EPYC).", "Our DFT code, r²SCAN single point with band energies (28 atoms, 54 k-points, bands at 4 k-points): 8 s on 16 vCPUs (AMD EPYC).", "Our DFT code, r²SCAN DFPT Γ-point phonons, permittivity and Born charges with their ground state (28 atoms, 24 k-points, further k-points of its own for the field's response): 69 s on 16 vCPUs (AMD EPYC).", "pydefect, finite-size charge corrections, 14 runs: 2 to 3 s each on 4 vCPUs (AMD EPYC), summing to 35 s.", "Its runs, timed or not, include those on the perfect crystal, and the semilocal search for the defect's structures."]}}